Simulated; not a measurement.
{"molecule": "GaCl2(NC4H8)", "what": "The cross section and rate for the ionisation of dichloro(pyrrolidino)gallium by electrons, with its polarisability, in the gas", "formula": "C4H8Cl2GaN", "ligands": {"NC4H8": "pyrrolidino"}, "about": "Each species is calculated as one molecule in vacuum, in its lowest form found. Molecules are chosen to fill series, and some have never been made.", "series": ["The ions of MCl2(NC4H8), in the gas", "The ions of GaCl2X, in the gas"], "method": {"structure": "The lowest form found of the neutral, a singlet, from starts that the learned potential OrbMol-v2 proposed. It was relaxed in ωB97X-D3(BJ), in PySCF.", "cross_section": "The binary-encounter-Bethe (BEB) model of Kim and Rudd (Phys. Rev. A 50, 3954), a formula with no fitted constant, on the binding and kinetic energies of Hartree–Fock orbitals from PySCF 2.15.1. Those are in def2-TZVP. The level with the largest share (99%) of the orbital that ωB97X-D3(BJ)'s ion lacks is moved to ωB97M-V's vertical ionisation energy, as is any that lies above that, and the others keep Hartree–Fock's energies, which are often too deep. The rates depend strongly on those levels, so they're rougher than the peak. It's the total over all the ions that a collision gives, but leaves out excitation followed by autoionisation. Orbitals of like energies are listed together. Atoms beyond Ne have that basis uncontracted, and SBKJC core potentials, after Huo and Kim (Chem. Phys. Lett. 319, 576). Ionisation from those cores is left out.", "on_G₀W₀'s_levels": "The same sum, on ωB97X-D3(BJ)'s orbitals in that basis, with their binding energies from PySCF's G₀W₀ (density-fitted, by analytic continuation), and with no level moved. Each estimates a band of the photoelectron spectrum, without spin–orbit coupling, though beyond about 20 eV a real band often breaks up into satellites. Levels that DFT puts deeper than 40 eV only keep DFT's energies, and are marked so. A level's make-up is Löwdin's, in the free atoms' orbitals.", "dipole_and_polarisability": "ωB97M-V without its VV10 term, in PySCF, with all electrons in x2c-TZVPPall and diffuse functions. The polarisability is the electronic part alone, from the dipole in small static fields."}, "checks_against_measurements": ["On 13 measured peak cross sections of main-group molecules (etchants, CO2 and halides of Si, Ga, Ge and Sn), BEB on Hartree–Fock's levels is off by a mean of 1.54 Å² (20.6%), and it misses the limits that were set beforehand (20% in values, 50% in their differences, and 85% of those with the right sign). Its mean signed error is -9.8%, and its largest is 3.71 Å². Its differences between related molecules are 38% off, and 10 of the 11 that are clearly not zero have the right sign. On those 13, BEB on G₀W₀'s levels is off by 22.7%, and misses the limits too. On 7 more (alcohols, oxides of nitrogen and C2H2), which are too few to judge, the two are off by 12.5% and 20.6%, or 16.1% and 19.5% with a rough value for SiMe4.", "The rates, and the cross sections away from the peak, aren't checked.", "On 240 measured photoelectron bands up to 20 eV, of 50 small closed-shell molecules with no metal (matched in order), G₀W₀ is off by a mean of 0.24 eV (1.6%) and at most 1.0 eV, which passes the limit of 3% that was set beforehand. On 58 measured first bands of closed shells, many with heavy atoms, G₀W₀ is off by a mean of 0.15 eV (1.3%) and at most 0.5 eV, which passes the limit of 3% that was set beforehand. Radicals' aren't checked.", "On 16 measured polarisabilities (of hydrides, halides, three metallocenes and OsO4), ωB97M-V is off by a mean of 0.31 Å³ (3.6%), which passes the limit of 6% that was set beforehand, as do its trends. It had no case like this one, so this counts as unchecked."], "vertical_ionisation_energy_eV": {"ωB97M-V": 8.67, "PBE0-D3(BJ)": 8.52, "r²SCAN-D4": 8.43, "B2GP-PLYP-D3(BJ)": 8.71, "CCSD(T)": 8.8}, "Hartree–Fock_orbitals_[binding_eV,kinetic_eV,electrons]": [[10.0, 42.8, 2, "moved to the ionisation energy"], [12.5, 25.3, 4], [12.5, 35.3, 2], [12.7, 30.3, 2], [13.1, 25.3, 2], [13.1, 30.5, 2], [13.3, 34.8, 2], [13.7, 32.8, 2], [13.9, 29.1, 2], [14.6, 35.9, 2], [15.4, 27.6, 2], [16.3, 28.4, 4], [18.0, 25.8, 2], [18.8, 28.8, 2], [21.6, 36.0, 2], [22.0, 40.3, 2], [26.8, 38.3, 2], [27.8, 45.4, 2], [29.2, 32.1, 4], [32.7, 178.9, 2], [33.5, 342.4, 8], [34.1, 206.4, 2], [124.5, 166.7, 6], [180.5, 88.5, 2], [306.0, 436.0, 8], [423.3, 601.9, 2]], "BEB_cross_section_Å²": {"10 eV": 0.206, "12 eV": 0.517, "15 eV": 2.29, "20 eV": 6.71, "30 eV": 13.2, "50 eV": 18.8, "70 eV": 20.0, "100 eV": 19.6, "200 eV": 15.8, "500 eV": 9.43, "1000 eV": 5.8}, "its_peak": {"eV": 76, "Å²": 20.1}, "BEB_rate_coefficient_for_Maxwellian_electrons_m³_per_s": {"kT = 2 eV": {"value": 4.1e-16, "with_the_methods'_highest_and_lowest_ionisation_energies": [3.9e-16, 4.5e-16]}, "kT = 3 eV": {"value": 3.4e-15, "with_the_methods'_highest_and_lowest_ionisation_energies": [3.3e-15, 3.6e-15]}, "kT = 5 eV": {"value": 2.4e-14, "with_the_methods'_highest_and_lowest_ionisation_energies": [2.4e-14, 2.4e-14]}, "kT = 10 eV": {"value": 1.3e-13, "with_the_methods'_highest_and_lowest_ionisation_energies": [1.3e-13, 1.3e-13]}}, "on_G₀W₀'s_levels": {"G₀W₀_levels_[binding_eV,kinetic_eV,electrons,make-up]": [[9.0, 44.5, 2, "66% N 2p"], [11.7, 26.4, 4, "92% Cl 3p"], [11.7, 37.7, 2, "73% Cl 3p"], [12.1, 30.6, 2, "46% C 2p, 42% H 1s"], [12.3, 25.1, 2, "70% Cl 3p"], [12.3, 32.2, 2, "49% C 2p, 29% Cl 3p"], [12.5, 36.3, 2, "65% C 2p"], [12.8, 33.7, 2, "44% C 2p, 23% Cl 3p"], [13.1, 30.8, 2, "68% Cl 3p"], [13.7, 35.9, 2, "46% C 2p, 24% H 1s"], [14.3, 29.2, 2, "46% C 2p, 24% H 1s"], [15.1, 28.1, 2, "39% Cl 3p, 28% C 2p"], [15.3, 30.8, 2, "55% C 2p, 26% H 1s"], [16.6, 26.2, 2, "60% C 2p, 21% H 1s"], [17.3, 30.0, 2, "39% C 2p, 21% N 2p"], [19.5, 37.6, 2, "30% C 2s, 29% C 2p"], [19.6, 43.4, 2, "29% C 2p, 23% C 2s"], [23.5, 42.0, 2, "52% C 2s, 22% H 1s"], [24.0, 61.1, 2, "41% C 2s"], [24.5, 107.6, 2, "62% Cl 3s, 24% Ga 3d"], [25.0, 120.4, 2, "57% Cl 3s, 29% Ga 3d"], [27.1, 312.4, 2, "87% Ga 3d"], [27.3, 249.7, 4, "72% Ga 3d, 23% Cl 3s"], [27.3, 351.3, 4, "98% Ga 3d"], [28.5, 61.0, 2, "36% N 2s, 29% C 2s"], [106.4, 165.5, 6, "100% Ga 3p", "DFT's"], [157.3, 87.9, 2, "99% Ga 3s", "DFT's"], [280.1, 435.5, 8, "99% C 1s", "DFT's"], [392.4, 601.4, 2, "100% N 1s", "DFT's"]], "BEB_cross_section_Å²": {"10 eV": 0.139, "12 eV": 0.495, "15 eV": 3.04, "20 eV": 8.09, "30 eV": 15.2, "50 eV": 21.0, "70 eV": 22.2, "100 eV": 21.6, "200 eV": 17.3, "500 eV": 10.4, "1000 eV": 6.37}, "its_peak": {"eV": 74, "Å²": 22.2}, "BEB_rate_coefficient_for_Maxwellian_electrons_m³_per_s": {"kT = 2 eV": 4.7e-16, "kT = 3 eV": 4.1e-15, "kT = 5 eV": 2.8e-14, "kT = 10 eV": 1.5e-13}, "agreement": "Its first level, at 8.99 eV, is 4% above ωB97M-V's vertical ionisation energy. Its peak is 11% above that on Hartree–Fock's levels, and its rate at kT = 3 eV is 20% above theirs."}, "in_ωB97M-V": {"dipole_moment_D": 2.92, "mean_polarisability_Å³": 16.3}, "atoms_in_ωB97X-D3(BJ)_Å": "Ga 0.000 0.000 0.000; Cl 0.983 -0.449 -1.829; Cl 1.150 0.087 1.784; C -3.475 1.672 -0.861; C -3.408 1.885 0.672; C -2.544 0.719 1.194; N -1.759 0.310 0.035; C -2.649 0.395 -1.117; H -4.507 1.566 -1.229; H -3.026 2.526 -1.389; H -2.930 2.847 0.908; H -4.404 1.891 1.142; H -3.190 -0.116 1.526; H -1.897 0.995 2.039; H -3.313 -0.490 -1.148; H -2.083 0.420 -2.059", "run_times": ["ωB97X-D3(BJ) relaxations of a neutral species, with its vibrations, and its single points in four functionals and with spin–orbit coupling, and its ions at that structure, its Hartree–Fock orbitals and its dipole in small fields, in PySCF (16 atoms): 695 s on 8 vCPUs (AMD EPYC).", "ωB97X-D3(BJ) single points of a neutral and its cation, with the neutral's Hartree–Fock orbitals and G0W0 levels, in PySCF (16 atoms): 366 s on 8 vCPUs (AMD EPYC)."]}